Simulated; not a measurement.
{"material": "BaZr₀.₇₅Ti₀.₂₅O₃/LaScO₃ on BaZr₀.₇₅Ti₀.₂₅O₃(001)", "family": "junctions of perovskite oxides", "design": {"substrate": "BaZr0.75Ti0.25O3", "face": "001", "first": "BaZr0.75Ti0.25O3", "second": "LaScO3"}, "junction": "BaZr₀.₇₅Ti₀.₂₅O₃/LaScO₃ on BaZr₀.₇₅Ti₀.₂₅O₃(001)", "structure": "perovskite", "substrate": "BaZr₀.₇₅Ti₀.₂₅O₃", "face": "(001)", "method": {"program": "dft", "version": "0.2.0 for most permittivities and relaxations of superlattices", "settings": "PAW at 520 eV. Each layer is relaxed in r²SCAN as a strained bulk crystal. Its band edges are those of a dielectric-dependent hybrid, which is PBE0 with its share of exact exchange set once to the inverse of the layer's electronic permittivity in r²SCAN. r²SCAN adds the shifts from a finer k-mesh and from spin–orbit coupling. The potentials at the atoms of an r²SCAN superlattice line up the two layers, whose middles are held while the interfaces relax, and the barriers are the mean of its two interfaces'."}, "check_against_measurements": {"summary": "The barrier for holes was compared with five measured junctions (Schafranek et al., 2011; Treske et al., 2015; Baniecki et al., 2017; Kim et al., 2019; Hoffmann et al., 2026), which are too few for a verdict. Two of the five are photoemission values that their authors think 0.3 and 0.4 eV too small, and two more junctions were left out since laboratories disagree. Its mean error was 0.58 eV in a value, more than the measured values' mean size of 0.34 eV, and 0.43 eV in a change between two junctions, which beats predicting no change (0.73 eV) only through one of the five. Two barriers calculated as 1.1 eV were measured as 0.16 and 0.30 eV, and one calculated as −0.54 eV as 0.15 eV. HSE06, which hadn't been chosen beforehand, did better on the same five, with 0.37 eV in a value and 0.16 eV in a change. The barrier for electrons did worse than predicting no change, with a mean error of 1.2 eV on six junctions, whose values were derived from valence offsets and gaps, or from tunnelling fits that their authors call underestimates (Kim et al., 2017 and 2019; Cho et al., 2021). Alloys and the gaps are unchecked.", "properties": {"barrier for holes": {"bar": "missed, with too few cases, an error in a change of 0.43 eV, against a bar of 0.35 and 0.73 for predicting no change, and an error in a value of 0.58 eV, against a bar of 0.17", "least_change_taken_as_resolved": "0.75 eV"}}, "failed": {"barrier for electrons": "an error in a change of 0.83 eV, against a bar of 0.13 and 0.27 for predicting no change"}}, "warnings": "An alloy is one small ordered cell, the interfaces are undoped, and the atoms don't vibrate. Whether a layer could be grown, or would relax its strain, separate or take another structure, is untested. Each bulk layer keeps a centre of inversion, so a ferroelectric is calculated unpolarised. The superlattice's free planes can polarise. In five junctions with a titanate, barring their moves in the plane changed the r²SCAN line-up by up to 0.05 eV. Relaxed in the DFT code's r²SCAN, eleven alloys' lattice constants lay from 0.1% below to 0.8% above the interpolated ones, so an alloy's strains can be out by that much. Two B cations in equal amounts are in rock-salt order, whose gap may be far from a random alloy's. The layers share an AO plane at one interface and a BO₂ plane at the other, and the barriers are the mean of the two. Those planes leave no charge even where the cations' valences differ, so any electron gas is left out.", "definitions": "The barrier for electrons is the second layer's conduction edge less the first's, and that for holes is the first's valence edge less the second's. Of the four methods, the last is the result, and the only one that the check against measurements speaks of. The substrate only sets the lattice in the plane. Strain is positive under tension, against a lattice that in an alloy is interpolated linearly between calculated ones.", "barriers_from_the_first_layer_into_the_second_eV": {"r²SCAN": {"electrons": 1.544, "holes": -0.091}, "HSE06": {"electrons": 1.832, "holes": -0.125}, "dielectric-dependent hybrid": {"electrons": 1.823, "holes": -0.087}, "that hybrid with spin–orbit coupling": {"electrons": 1.83, "holes": -0.091}}, "calculated_alignment": "between straddling and staggered, as one barrier is under 0.1 eV", "layers": [{"material": "BaZr₀.₇₅Ti₀.₂₅O₃", "is_an_ordered_model_of_an_alloy": true, "strains_along_the_cell_vectors_in_the_plane_percent": [0.0, 0.0], "principal_strains_in_the_plane_percent": [0.0, 0.0], "strain_along_the_growth_percent": 0.04, "mean_bonds_A": {"Zr–O": 2.1, "Ti–O": 2.008}, "mean_B_O_B_angles_degrees": {"in the plane": 177.9, "across the plane": 180.0}, "electronic_permittivity_r2scan": 4.79, "share_of_exact_exchange": 0.209, "orbitals_of_the_edges_r2scan": {"valence": {"O 2p": 0.998}, "conduction": {"O 2p": 0.011, "Zr 4d": 0.286, "Ti 3d": 0.7}}, "gap_eV": {"r²SCAN": 2.817, "HSE06": 3.893, "dielectric-dependent hybrid": 4.261, "that hybrid with spin–orbit coupling": 4.255}, "structure_before_relaxing_A": {"symbols": ["O", "O", "O", "O", "O", "O", "O", "O", "O", "O", "O", "O", "Zr", "Zr", "Zr", "Ti", "Ba", "Ba", "Ba", "Ba"], "cell": [[5.872, 0.0, 0.0], [0.0, 5.872, 0.0], [0.0, 0.0, 8.305]], "positions": [[1.3212, 1.6148, -0.207607], [4.2572, 1.3212, 0.207607], [1.6148, 4.5508, -0.207607], [4.5508, 4.2572, 0.207607], [0.293626, 0.0, 2.07625], [2.642374, 2.936, 2.07625], [1.3212, 1.6148, 4.360107], [4.2572, 1.3212, 3.944893], [1.6148, 4.5508, 4.360107], [4.5508, 4.2572, 3.944893], [-0.293626, 0.0, 6.22875], [3.229626, 2.936, 6.22875], [0.0, 0.0, 0.0], [2.936, 2.936, 0.0], [0.0, 0.0, 4.1525], [2.936, 2.936, 4.1525], [2.936, 0.0, 2.07625], [0.0, 2.936, 2.07625], [2.936, 0.0, 6.22875], [0.0, 2.936, 6.22875]]}, "structure_after_relaxing_A": {"symbols": ["O", "O", "O", "O", "O", "O", "O", "O", "O", "O", "O", "O", "Zr", "Zr", "Zr", "Ti", "Ba", "Ba", "Ba", "Ba"], "cell": [[5.872, 0.0, 0.0], [0.0, 5.872, 0.0], [-4.1e-05, -5.2e-05, 8.307909]], "positions": [[1.423953, 1.517184, 8.307397], [4.354761, 1.423989, 0.000397], [1.517198, 4.447959, 8.307513], [4.448006, 4.354764, 0.000512], [0.000598, 7.2e-05, 2.091079], [2.935438, 2.935915, 2.16014], [1.517844, 1.503523, 4.154386], [4.368435, 1.517839, 4.15362], [1.503524, 4.35411, 4.154289], [4.354115, 4.368425, 4.153524], [5.871361, -0.000124, 6.21683], [2.936521, 2.936033, 6.147769], [-0.0, -0.0, 0.0], [2.936, 2.936, 0.0], [-2.1e-05, -2.6e-05, 4.153955], [2.935979, 2.935974, 4.153955], [2.935975, -2.7e-05, 2.122803], [-4e-06, 2.935968, 2.122812], [2.935984, -2.5e-05, 6.185106], [-3.7e-05, 2.93598, 6.185097]]}}, {"material": "LaScO₃", "is_an_ordered_model_of_an_alloy": false, "strains_along_the_cell_vectors_in_the_plane_percent": [2.42, 2.42], "principal_strains_in_the_plane_percent": [2.42, 2.42], "strain_along_the_growth_percent": -1.92, "mean_bonds_A": {"Sc–O": 2.129}, "mean_B_O_B_angles_degrees": {"in the plane": 149.8, "across the plane": 144.7}, "electronic_permittivity_r2scan": 4.63, "share_of_exact_exchange": 0.216, "orbitals_of_the_edges_r2scan": {"valence": {"O 2p": 0.976, "La 5p": 0.006, "La 5d": 0.009}, "conduction": {"O 2p": 0.02, "Sc 3d": 0.63, "La 5d": 0.094, "La 4f": 0.256}}, "gap_eV": {"r²SCAN": 4.27, "HSE06": 5.599, "dielectric-dependent hybrid": 5.997, "that hybrid with spin–orbit coupling": 5.994}, "structure_before_relaxing_A": {"symbols": ["O", "O", "O", "O", "O", "O", "O", "O", "O", "O", "O", "O", "Sc", "Sc", "Sc", "Sc", "La", "La", "La", "La"], "cell": [[5.872, 0.0, 0.0], [0.0, 5.872, 0.0], [0.0, 0.0, 7.991305]], "positions": [[1.3212, 1.6148, -0.1998], [4.2572, 1.3212, 0.1998], [1.6148, 4.5508, -0.1998], [4.5508, 4.2572, 0.1998], [0.293575, 0.0, 1.997826], [2.642425, 2.936, 1.997826], [1.3212, 1.6148, 4.195452], [4.2572, 1.3212, 3.795853], [1.6148, 4.5508, 4.195452], [4.5508, 4.2572, 3.795853], [-0.293575, 0.0, 5.993479], [3.229575, 2.936, 5.993479], [0.0, 0.0, 0.0], [2.936, 2.936, 0.0], [0.0, 0.0, 3.995653], [2.936, 2.936, 3.995653], [2.936, 0.0, 1.997826], [0.0, 2.936, 1.997826], [2.936, 0.0, 5.993479], [0.0, 2.936, 5.993479]]}, "structure_after_relaxing_A": {"symbols": ["O", "O", "O", "O", "O", "O", "O", "O", "O", "O", "O", "O", "Sc", "Sc", "Sc", "Sc", "La", "La", "La", "La"], "cell": [[5.872, 0.0, 0.0], [0.0, 5.872, 0.0], [0.0, 0.0, 7.951111]], "positions": [[1.206184, 1.743198, 7.538698], [4.142184, 1.192802, 0.412413], [1.729816, 4.679198, 7.538698], [4.665816, 4.128802, 0.412413], [0.597382, 0.210256, 1.987778], [2.338618, 3.146256, 1.987778], [1.206184, 1.743198, 4.387968], [4.142184, 1.192802, 3.563143], [1.729816, 4.679198, 4.387968], [4.665816, 4.128802, 3.563143], [5.274618, -0.210256, 5.963333], [3.533382, 2.725744, 5.963333], [-0.0, 0.0, 0.0], [2.936, 2.936, 0.0], [0.0, 0.0, 3.975556], [2.936, 2.936, 3.975556], [2.978938, -0.252733, 1.987778], [-0.042938, 2.683267, 1.987778], [2.893062, 0.252733, 5.963333], [0.042938, 3.188733, 5.963333]]}}], "superlattice": {"thicknesses_A": {"BaZr₀.₇₅Ti₀.₂₅O₃": 22.8, "LaScO₃": 25.8}, "atoms_held": [1, 3, 6, 8, 11, 14, 17, 20, 23, 26, 29, 31, 34, 36, 39, 42, 45, 48, 51, 53, 56, 59, 63, 66, 70, 73, 76, 79, 82, 85, 89, 92, 95, 98, 102, 105, 108, 111, 115, 118], "structure_before_relaxing_A": {"symbols": ["O", "O", "O", "O", "O", "O", "O", "O", "O", "O", "O", "O", "O", "O", "O", "O", "O", "O", "O", "O", "O", "O", "O", "O", "O", "O", "O", "O", "O", "O", "O", "O", "O", "Zr", "Zr", "Zr", "Zr", "Zr", "Zr", "Zr", "Zr", "Ti", "Ti", "Ti", "Ba", "Ba", "Ba", "Ba", "Ba", "Ba", "Ba", "Ba", "Ba", "Ba", "Ba", "O", "O", "O", "O", "O", "O", "O", "O", "O", "O", "O", "O", "O", "O", "O", "O", "O", "O", "O", "O", "O", "O", "O", "O", "O", "O", "O", "O", "O", "O", "O", "O", "O", "O", "O", "O", "O", "O", "O", "Sc", "Sc", "Sc", "Sc", "Sc", "Sc", "Sc", "Sc", "Sc", "Sc", "Sc", "Sc", "Sc", "La", "La", "La", "La", "La", "La", "La", "La", "La", "La", "La", "La", "La"], "cell": [[5.872, 0.0, 0.0], [0.0, 5.872, 0.0], [-0.000113, -0.000143, 48.68786]], "positions": [[1.423881, 1.517093, 48.687348], [1.423953, 1.517184, 8.307397], [1.423912, 1.517132, 16.615306], [4.35472, 1.423937, 8.308306], [4.354679, 1.423885, 16.616215], [1.517126, 4.447868, 48.687464], [1.517198, 4.447959, 8.307513], [1.517157, 4.447907, 16.615422], [4.447965, 4.354712, 8.308421], [4.447924, 4.35466, 16.61633], [0.000598, 7.2e-05, 2.091079], [0.000557, 2e-05, 10.398988], [0.000516, -3.2e-05, 18.706897], [2.935438, 2.935915, 2.16014], [2.935397, 2.935863, 10.468049], [2.935356, 2.935811, 18.775958], [1.517844, 1.503523, 4.154386], [1.517803, 1.503471, 12.462295], [1.517762, 1.503419, 20.770204], [4.368435, 1.517839, 4.15362], [4.368394, 1.517787, 12.461529], [4.368353, 1.517735, 20.769438], [1.503524, 4.35411, 4.154289], [1.503483, 4.354058, 12.462198], [1.503442, 4.354006, 20.770107], [4.354115, 4.368425, 4.153524], [4.354074, 4.368373, 12.461433], [4.354033, 4.368321, 20.769342], [5.871361, 5.871876, 6.21683], [5.87132, 5.871824, 14.524739], [2.936521, 2.936033, 6.147769], [2.93648, 2.935981, 14.455678], [2.936439, 2.935929, 22.763587], [0.0, -0.0, -0.0], [5.871959, 5.871948, 8.307909], [5.871918, 5.871896, 16.615818], [2.935959, 2.935948, 8.307909], [2.935918, 2.935896, 16.615818], [5.871979, 5.871974, 4.153955], [5.871938, 5.871922, 12.461864], [5.871897, 5.87187, 20.769773], [2.935979, 2.935974, 4.153955], [2.935938, 2.935922, 12.461864], [2.935897, 2.93587, 20.769773], [2.935975, 5.871973, 2.122803], [2.935934, 5.871921, 10.430712], [2.935893, 5.871869, 18.738621], [-4e-06, 2.935968, 2.122812], [5.871955, 2.935916, 10.430721], [5.871914, 2.935864, 18.73863], [2.935984, 5.871975, 6.185106], [2.935943, 5.871923, 14.493015], [5.871963, 2.93598, 6.185097], [5.871922, 2.935928, 14.493006], [5.871881, 2.935876, 22.800915], [1.206071, 1.743055, 24.422114], [1.206071, 1.743055, 32.373225], [1.206071, 1.743055, 40.324336], [4.142071, 1.192659, 25.24694], [4.142071, 1.192659, 33.198051], [4.142071, 1.192659, 41.149162], [4.142184, 1.192802, 0.412413], [1.729703, 4.679055, 24.422114], [1.729703, 4.679055, 32.373225], [1.729703, 4.679055, 40.324336], [4.665703, 4.128659, 25.24694], [4.665703, 4.128659, 33.198051], [4.665703, 4.128659, 41.149162], [4.665816, 4.128802, 0.412413], [0.597269, 0.210113, 26.822305], [0.597269, 0.210113, 34.773416], [0.597269, 0.210113, 42.724527], [2.338505, 3.146113, 26.822305], [2.338505, 3.146113, 34.773416], [2.338505, 3.146113, 42.724527], [1.206071, 1.743055, 29.222495], [1.206071, 1.743055, 37.173606], [1.206071, 1.743055, 45.124717], [4.142071, 1.192659, 28.39767], [4.142071, 1.192659, 36.348781], [4.142071, 1.192659, 44.299892], [1.729703, 4.679055, 29.222495], [1.729703, 4.679055, 37.173606], [1.729703, 4.679055, 45.124717], [4.665703, 4.128659, 28.39767], [4.665703, 4.128659, 36.348781], [4.665703, 4.128659, 44.299892], [5.274505, 5.661601, 22.846749], [5.274505, 5.661601, 30.79786], [5.274505, 5.661601, 38.748971], [5.274505, 5.661601, 46.700082], [3.533269, 2.725601, 30.79786], [3.533269, 2.725601, 38.748971], [3.533269, 2.725601, 46.700082], [5.871887, 5.871857, 24.834527], [5.871887, 5.871857, 32.785638], [5.871887, 5.871857, 40.736749], [2.935887, 2.935857, 24.834527], [2.935887, 2.935857, 32.785638], [2.935887, 2.935857, 40.736749], [2.936, 2.936, -0.0], [5.871887, 5.871857, 28.810083], [5.871887, 5.871857, 36.761194], [5.871887, 5.871857, 44.712305], [2.935887, 2.935857, 28.810083], [2.935887, 2.935857, 36.761194], [2.935887, 2.935857, 44.712305], [2.978825, 5.619124, 26.822305], [2.978825, 5.619124, 34.773416], [2.978825, 5.619124, 42.724527], [5.828949, 2.683124, 26.822305], [5.828949, 2.683124, 34.773416], [5.828949, 2.683124, 42.724527], [2.892949, 0.25259, 22.846749], [2.892949, 0.25259, 30.79786], [2.892949, 0.25259, 38.748971], [2.892949, 0.25259, 46.700082], [0.042825, 3.18859, 30.79786], [0.042825, 3.18859, 38.748971], [0.042825, 3.18859, 46.700082]]}, "structure_after_relaxing_A": {"symbols": ["O", "O", "O", "O", "O", "O", "O", "O", "O", "O", "O", "O", "O", "O", "O", "O", "O", "O", "O", "O", "O", "O", "O", "O", "O", "O", "O", "O", "O", "O", "O", "O", "O", "Zr", "Zr", "Zr", "Zr", "Zr", "Zr", "Zr", "Zr", "Ti", "Ti", "Ti", "Ba", "Ba", "Ba", "Ba", "Ba", "Ba", "Ba", "Ba", "Ba", "Ba", "Ba", "O", "O", "O", "O", "O", "O", "O", "O", "O", "O", "O", "O", "O", "O", "O", "O", "O", "O", "O", "O", "O", "O", "O", "O", "O", "O", "O", "O", "O", "O", "O", "O", "O", "O", "O", "O", "O", "O", "O", "Sc", "Sc", "Sc", "Sc", "Sc", "Sc", "Sc", "Sc", "Sc", "Sc", "Sc", "Sc", "Sc", "La", "La", "La", "La", "La", "La", "La", "La", "La", "La", "La", "La", "La"], "cell": [[5.872, 0.0, 0.0], [0.0, 5.872, 0.0], [-0.000113, -0.000143, 48.68786]], "positions": [[1.271142, 1.65257, 48.316994], [1.423953, 1.517184, 8.307397], [1.456309, 1.479035, 16.588493], [4.35472, 1.423937, 8.308306], [4.392683, 1.461806, 16.66713], [1.642238, 4.608209, 48.319942], [1.517198, 4.447959, 8.307513], [1.475239, 4.407986, 16.575305], [4.447965, 4.354712, 8.308421], [4.409749, 4.389771, 16.661916], [0.192524, 0.014727, 2.075221], [0.000557, 2e-05, 10.398988], [0.097666, -0.0348, 18.723824], [2.808242, 2.948981, 2.194293], [2.935397, 2.935863, 10.468049], [2.814666, 2.919525, 18.779355], [1.548336, 1.489619, 4.215115], [1.517803, 1.503471, 12.462295], [1.529014, 1.416856, 20.966139], [4.398834, 1.500123, 4.105515], [4.368394, 1.517787, 12.461529], [4.367678, 1.466035, 20.643583], [1.505436, 4.332219, 4.217847], [1.503483, 4.354058, 12.462198], [1.563077, 4.375784, 20.941864], [4.38109, 4.381868, 4.106713], [4.354074, 4.368373, 12.461433], [4.357202, 4.324984, 20.652733], [5.862249, 5.874214, 6.216512], [5.87132, 5.871824, 14.524739], [2.976482, 2.934126, 6.162312], [2.93648, 2.935981, 14.455678], [3.191727, 2.785526, 22.686513], [-0.047635, 0.034155, 0.012469], [5.871959, 5.871948, 8.307909], [5.87902, 5.869953, 16.62271], [2.935959, 2.935948, 8.307909], [2.926586, 2.938174, 16.622535], [5.845914, 5.85752, 4.163862], [5.871938, 5.871922, 12.461864], [5.876405, 5.923254, 20.798094], [2.861245, 2.918073, 4.135937], [2.935938, 2.935922, 12.461864], [3.001879, 3.034904, 20.788668], [2.936483, 5.842779, 2.169368], [2.935934, 5.871921, 10.430712], [2.939052, 5.902456, 18.738143], [-0.029831, 2.915317, 2.168885], [5.871955, 2.935916, 10.430721], [5.882593, 2.944613, 18.721284], [2.930675, 5.86473, 6.198614], [2.935943, 5.871923, 14.493015], [5.845364, 2.928703, 6.19663], [5.871922, 2.935928, 14.493006], [5.908858, 3.01376, 22.808453], [1.371442, 1.630938, 24.542876], [1.206071, 1.743055, 32.373225], [1.209227, 1.743042, 40.32071], [4.227546, 1.244185, 25.119413], [4.142071, 1.192659, 33.198051], [4.148407, 1.202697, 41.154461], [4.171326, 1.22731, 0.168793], [1.858086, 4.744702, 24.436906], [1.729703, 4.679055, 32.373225], [1.725297, 4.678582, 40.319953], [4.684443, 4.164014, 25.232934], [4.665703, 4.128659, 33.198051], [4.658991, 4.139553, 41.15603], [4.652055, 4.169608, 0.166869], [0.600251, 0.178744, 26.828178], [0.597269, 0.210113, 34.773416], [0.603706, 0.217637, 42.715636], [2.359544, 3.179213, 26.802695], [2.338505, 3.146113, 34.773416], [2.332946, 3.153653, 42.721108], [1.214853, 1.750152, 29.203613], [1.206071, 1.743055, 37.173606], [1.194985, 1.753067, 45.125493], [4.160516, 1.210902, 28.348206], [4.142071, 1.192659, 36.348781], [4.134471, 1.19011, 44.311046], [1.733954, 4.677685, 29.232043], [1.729703, 4.679055, 37.173606], [1.742304, 4.699873, 45.11636], [4.682059, 4.128245, 28.391788], [4.665703, 4.128659, 36.348781], [4.68047, 4.122084, 44.315106], [5.414489, 5.827899, 22.805263], [5.273102, 5.669178, 30.79332], [5.274505, 5.661601, 38.748971], [5.32141, 5.700203, 46.668529], [3.537884, 2.722468, 30.789508], [3.533269, 2.725601, 38.748971], [3.478853, 2.752763, 46.688243], [5.962302, 5.841416, 24.838126], [5.871887, 5.871857, 32.785638], [5.872969, 5.876384, 40.730465], [2.93839, 2.954209, 24.82428], [2.935887, 2.935857, 32.785638], [2.933437, 2.940251, 40.735069], [2.983088, 2.977758, 0.033928], [5.88039, 5.870424, 28.801912], [5.871887, 5.871857, 36.761194], [5.889351, 5.870453, 44.687177], [2.949201, 2.955473, 28.796631], [2.935887, 2.935857, 36.761194], [2.919958, 2.945509, 44.712702], [3.006198, 5.653324, 26.752167], [2.978825, 5.619124, 34.773416], [2.984247, 5.623585, 42.725667], [5.845252, 2.682529, 26.810649], [5.828949, 2.683124, 34.773416], [5.823558, 2.687039, 42.723326], [2.976185, 0.275951, 22.85497], [2.891744, 0.256485, 30.789684], [2.892949, 0.25259, 38.748971], [2.900889, 0.270958, 46.711041], [0.050647, 3.19077, 30.786295], [0.042825, 3.18859, 38.748971], [0.005145, 3.16929, 46.710078]]}}, "run_times": ["r²SCAN relaxation of a strained layer in the DFT code, 4 runs (20 atoms): 45 to 64 s each on 16 vCPUs (AMD EPYC, Intel Xeon).", "r²SCAN bands and permittivity of a strained layer in the DFT code, 2 runs (20 atoms): 88 to 130 s each on 16 vCPUs (AMD EPYC, Intel Xeon).", "r²SCAN, HSE06, dielectric-dependent hybrid and spin–orbit levels of a strained layer in the DFT code, 2 runs (20 atoms): 221 to 324 s each on 16 vCPUs (Intel Xeon).", "r²SCAN relaxation of the superlattice (120 atoms): 434 s on 16 vCPUs (Intel Xeon)."]}